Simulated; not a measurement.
{"formula": "TaOF3", "space_group": "Cmcm", "property": "phonon spectrum", "method": {"name": "harmonic phonons by finite displacements in r²SCAN+rVV10", "program": "The DFT code for the forces and phonopy 4.13 for the interpolation, with our own scripts for the force constants and sums", "known_error": "In our tests of r²SCAN on insulators without moments, the highest optical frequency at Γ, without any longitudinal shift, was typically 1.3% from the measured one (91 crystals) and the entropy at 298 K 1.2% (62), with nine in ten within about 6 and 4%, but one soft polar mode was 30% too low."}, "notes": ["The force constants are from frozen waves at 10 distinct wavevectors, on a superlattice that is at least 11 Å across.", "The LO–TO splitting is from Born charges and ε∞ found by perturbation theory with r²SCAN.", "The optical frequencies at Γ are without the shift of the longitudinal modes.", "The sums over the modes are given whether or not the crystal survives to each temperature, and leave out anharmonicity and thermal expansion.", "An instability between the calculated wavevectors could be missed, as could a weak one to a uniform strain.", "The Debye temperature is that of a Debye spectrum with the same mean frequency, and can lie far from the usual one, which rests on the sound waves.", "The dispersion's lines are in the reciprocal axes of the conventional cell, and run from Γ up to the wave that doubles the primitive cell. A point with * is interpolated, which is least sure for the lowest branches, and can make a real mode imaginary. At ζ = 0 the longitudinal modes have their shift for that direction.", "Wavevectors q are in the reciprocal axes of the conventional cell.", "The values leave out spin–orbit coupling.", "The remaining notes are on the crystal's structure and ground state.", "In a wide-gap oxide of Ti, V, Nb, Ta, Mo or W, the gap in r²SCAN+rVV10 is typically 0 to 15% below the measured edge of absorption, by our tests."], "caution": "Some of these results are doubtful; see the notes after them.", "values": {"has_imaginary_modes": false, "highest_frequency_cm-1": 1060, "optical_frequencies_at_gamma_cm-1": [81, 88, 102, 109, 123, 128, 157, 195, 201, 207, 239, 249, 251, 274, 291, 302, 311, 343, 358, 453, 459, 609, 625, 636, 664, 678, 993], "highest_longitudinal_frequency_at_gamma_cm-1": 1060, "frequencies_at_zone_boundary_cm-1": {"q = (1, 0, 0)": [40, 44, 49, 78, 94, 103, 113, 146, 175, 179, 181, 191, 191, 212, 222, 244, 284, 293, 307, 313, 345, 359, 456, 464, 627, 633, 678, 680, 693, 991], "q = (1/2, 1/2, 0)": [53, 73, 107, 121, 131, 148, 159, 161, 167, 169, 169, 192, 209, 222, 228, 244, 262, 303, 308, 317, 322, 357, 468, 540, 624, 644, 652, 676, 705, 1032], "q = (0, 0, 1/2)": [57, 57, 120, 120, 134, 134, 158, 158, 161, 161, 193, 193, 213, 213, 245, 245, 305, 305, 317, 317, 320, 320, 487, 487, 616, 616, 650, 650, 976, 976], "q = (1/2, 1/2, 1/2)": [59, 59, 74, 74, 112, 112, 152, 152, 169, 169, 197, 197, 215, 215, 264, 264, 281, 281, 327, 327, 329, 329, 449, 449, 634, 634, 642, 642, 932, 932], "q = (1, 0, 1/2)": [65, 65, 118, 118, 121, 121, 161, 161, 166, 166, 171, 171, 221, 221, 248, 248, 284, 284, 312, 312, 330, 330, 488, 488, 637, 637, 650, 650, 927, 927]}, "dispersion_cm-1": {"(ζ, 0, 0)": {"ζ = 0": [0, 0, 0, 81, 88, 102, 109, 123, 129, 157, 195, 201, 207, 239, 249, 251, 274, 302, 311, 320, 349, 358, 453, 459, 625, 636, 664, 679, 721, 993], "ζ = 1/2": [32, 33, 45, 80, 97, 99, 105, 131, 142, 179, 192, 193, 197, 226, 235, 248, 279, 289, 315, 333, 333, 357, 454, 462, 627, 634, 668, 679, 710, 992], "ζ = 1": [40, 44, 49, 78, 94, 103, 113, 146, 175, 179, 181, 191, 191, 212, 222, 244, 284, 293, 307, 313, 345, 359, 456, 464, 627, 633, 678, 680, 693, 991]}, "(0, ζ, 0)": {"ζ = 0": [0, 0, 0, 81, 88, 102, 109, 128, 155, 157, 201, 207, 239, 249, 251, 256, 274, 291, 302, 311, 343, 371, 453, 562, 609, 625, 664, 679, 692, 1060], "ζ = 1/2": [48, 76, 112, 122, 128, 144, 147, 157, 168, 169, 175, 194, 206, 229, 233, 250, 268, 287, 303, 317, 327, 361, 468, 545, 617, 647, 649, 676, 702, 1037], "ζ = 1": [40, 44, 49, 78, 94, 103, 113, 146, 175, 179, 181, 191, 191, 212, 222, 244, 284, 293, 307, 313, 345, 359, 456, 464, 627, 633, 678, 680, 693, 991]}, "(0, 0, ζ)": {"ζ = 0": [0, 0, 0, 82, 88, 109, 123, 128, 157, 166, 195, 207, 239, 249, 251, 268, 274, 291, 302, 311, 343, 358, 459, 497, 609, 625, 636, 664, 954, 993], "ζ = 1/4*": [31, 74, 76, 85, 110, 131, 133, 139, 150, 188, 188, 204, 211, 223, 253, 286, 287, 289, 296, 309, 336, 348, 469, 496, 611, 622, 640, 660, 961, 988], "ζ = 1/2": [57, 57, 120, 120, 134, 134, 158, 158, 161, 161, 193, 193, 213, 213, 245, 245, 305, 305, 317, 317, 320, 320, 487, 487, 616, 616, 650, 650, 976, 976]}}, "density_of_states": {"bin_width_cm-1": 100, "percent_of_modes": [11, 29, 20, 13, 6, 1, 13, 1, 1, 3, 1]}, "mean_frequency_cm-1": 323, "mean_frequency_by_element_cm-1": {"Ta": 195, "O": 467, "F": 318}, "debye_temperature_of_the_mean_frequency_K": 620, "widest_gap_cm-1": 75, "branch_groups": [{"branches": 22, "range_cm-1": [0, 371], "kinetic_energy_percent": {"F": 56, "Ta": 25, "O": 18}}, {"branches": 2, "range_cm-1": [446, 562], "kinetic_energy_percent": {"F": 94}}, {"branches": 4, "range_cm-1": [609, 680], "kinetic_energy_percent": {"F": 84}}, {"branches": 2, "range_cm-1": [692, 1060], "kinetic_energy_percent": {"O": 79, "F": 18}}], "zero_point_energy_meV_per_atom": 60.1, "vibrational_free_energy_meV_per_atom": {"50 K": 60, "100 K": 57, "200 K": 45, "298 K": 25, "600 K": -75, "1000 K": -263}, "vibrational_entropy_J_per_K_mol_atoms": {"50 K": 2.1, "100 K": 6.9, "200 K": 16.2, "298 K": 23.6, "600 K": 38.8, "1000 K": 51.0}, "isochoric_heat_capacity_J_per_K_mol_atoms": {"50 K": 4.2, "100 K": 10.1, "200 K": 16.7, "298 K": 19.8, "600 K": 23.3, "1000 K": 24.3}, "isochoric_specific_heat_at_298_K_J_per_g_K": 0.391, "mean_on_site_force_constant_N_per_m": {"Ta": 678, "O": 291, "F": 160}, "rms_displacement_along_one_axis_at_298_K_Å": {"Ta": 0.071, "O": 0.096, "F": 0.121}, "rms_displacement_along_one_axis_at_0_K_Å": {"Ta": 0.029, "O": 0.059, "F": 0.066}, "rms_displacement_by_axis_at_298_K_Å": {"Ta": {"a": 0.093, "b": 0.057, "c": 0.057}, "O": {"a": 0.117, "b": 0.088, "c": 0.078}, "F": {"a": 0.121, "b": 0.117, "c": 0.124}}}, "structure": {"cell": {"a": 8.191, "b": 5.57, "c": 5.6}, "sites": [["Ta", "4c", 0, 0.2239, 0.25], ["O", "4a", 0, 0, 0], ["F", "4b", 0, 0.5, 0], ["F", "8g", 0.2245, 0.2899, 0.25]], "relaxed_in": "r²SCAN+rVV10", "starting_structure": "a calculated one from the Open Quantum Materials Database"}, "ground_state": {"method": "r²SCAN+rVV10", "program": "dft", "energy_above_hull_meV_per_atom": 0, "magnetic_order": "none"}, "notes_on_the_results": {"notes": ["The zone's boundary is listed only where a wave doubles the cell. The softest mode there has 88% of its kinetic energy on Ta, and moves the atoms mostly along c. Ta moves furthest.", "The displacements are rough, since they rest on long waves that slide layers, chains or molecules past one another."]}, "run_times": {"this_property": ["r²SCAN+rVV10 single point, 49 runs: from 9 s (10 atoms, 64 k-points) to 25 s (20 atoms, 32 k-points) on 4 vCPUs (AMD EPYC), summing to 14 min.", "r²SCAN+rVV10 single point, 19 runs (40 atoms, 16 k-points): 12 to 22 s each on 16 vCPUs (AMD EPYC), summing to 4.9 min.", "r²SCAN DFPT permittivity and Born charges with their ground state (10 atoms, 72 k-points, further k-points of its own for the field's response): 10 s on 16 vCPUs (AMD EPYC).", "phonopy, phonon spectrum and thermal properties from given force constants (10 atoms): 3 s on 4 vCPUs (AMD EPYC).", "phonopy, phonon density of states from given force constants (10 atoms): 2 s on 4 vCPUs (AMD EPYC).", "phonopy, phonon dispersion from given force constants (10 atoms): 2 s on 4 vCPUs (AMD EPYC).", "Together these used 2.3 vCPU-hours."]}}